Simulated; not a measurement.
{"formula": "MnSO4", "space_group": "Cmcm", "property": "relaxed structure and ground state", "method": {"name": "HSEsol", "program": "dft", "in_general": "The crystal is relaxed with density functional theory in a plane-wave PAW code, using HSEsol, a hybrid of PBEsol with a quarter of exact exchange at short range, with spin. DFT starts from a learned potential's guess (PET-MAD or PET-OMat) where that lies near the starting structure, and from the starting structure too where the guess goes far. A few collinear magnetic orders are tried wherever a moment survives, and the relaxation keeps the starting symmetry unless such an order lowers it. All this is at 0 K, for perfectly ordered crystals, without zero-point energy, spin–orbit coupling, a Hubbard U or long-range dispersion forces. Here r²SCAN relaxes each crystal first and searches its magnetic orders. HSEsol then relaxes it again on a coarser k-mesh, and its energy is corrected to the usual mesh by the change that r²SCAN shows between the two. In HSE06, where we tested it, that leaves an error of about 2 meV per atom in an insulator, and up to 20 in a metal. Where both functionals give a crystal no moments and a gap of over 0.15 eV, and r²SCAN shows that the coarser mesh displaces its structure, that is corrected in the same way.", "caveats": ["HSEsol keeps HSE06's screening length, which HSE06's authors chose partly by its agreement with 13 solids' measured band gaps, and this crystal may have been among them."]}, "structure": {"cell": {"a": 5.239, "b": 8.042, "c": 6.767}, "sites": [["Mn", "4a", 0, 0, 0], ["S", "4c", 0, 0.3513, 0.25], ["O", "8f", 0, 0.2517, 0.0712], ["O", "8g", 0.2305, 0.4592, 0.25]], "relaxed_in": "HSEsol", "starting_structure": "a measured one from the Crystallography Open Database", "before_relaxation": {"space_group": "Cmcm", "cell": {"a": 5.267, "b": 8.046, "c": 6.848}, "sites": [["Mn", "4a", 0, 0, 0], ["S", "4c", 0, 0.35, 0.25], ["O", "8f", 0, 0.25, 0.058], ["O", "8g", 0.25, 0.469, 0.25]]}}, "values": {"volume_Å3_per_atom": 11.88, "density_g_per_cm3": 3.52, "formation_energy_eV_per_atom": -1.808, "band_gap_eV": 5.9, "least_direct_gap_eV": 5.96, "magnetic_order": "antiferromagnetic", "net_spin_moment_μB_per_formula_unit": 0.0, "largest_atomic_spin_moment_μB": 4.21}, "measured": ["Measured at an unlisted temperature: a = 5.267 Å, b = 8.046 Å and c = 6.848 Å (Neues Jahrbuch für Mineralogie. Monatshefte, page 210, 1958; COD 1538523). The relaxed volume is 1.8% smaller. In the measured cell, the relaxed fractional coordinates put every atom within 0.13 Å of its measured place. One S atom's 4 nearest O in the measured crystal lie at a mean of 1.58 Å, and in the relaxed one the same atoms lie at a mean of 1.47 Å. Either the calculation or the measurement may be at fault, since published coordinates are often much less sure than the cell."], "notes_on_the_results": {"notes": ["Relaxed MnSO₄: space group Cmcm, 12 atoms in the primitive cell, 11.88 Å³ per atom, 3.52 g/cm³", "Neighbours: Mn has 6 O (2 at 2.08 and 4 at 2.23 Å) [MnO₆ octahedron, angles 79 to 101°]. S has 4 O (2 at 1.45 and 2 at 1.49 Å). O1 has 1 S at 1.45 Å and 1 Mn at 2.08 Å (S–O–Mn 137°). O2 has 1 S at 1.49 Å and 2 Mn at 2.23 Å. The shortest Mn–Mn distance is 3.38 Å.", "Formation energy: −1.808 eV per atom, from antiferromagnetic δ-Mn (space group Im-3m, not its usual form), orthorhombic S₈ (space group Fddd) and O₂ molecules.", "Magnetism: antiferromagnetic, with no net moment. Spins are opposed in all of the Mn–Mn pairs at 3.38 Å and in none at 4.80 Å. The spins form alternating (001) layers, 3.4 Å apart. The moments within atomic spheres, whose radii are about 0.4 of each atom's shortest bond and so grow with it, are Mn ±4.21 μB. r²SCAN searched the magnetic orders from nine collinear starts, and its best with opposed spins was then relaxed in HSEsol, as were parallel spins. In HSEsol it lies 7.3 meV per Mn below them. In r²SCAN itself, the best order with opposed spins lies 9.6 meV per Mn below parallel spins.", "r²SCAN had relaxed the crystal to 12.05 Å³ per atom.", "Band gap (HSEsol): 5.90 eV, indirect, from the zone-boundary point k = (0.5, 0.5, 0.5) to Γ. The least direct gap is 5.96 eV, at the zone-boundary point k = (0, 1, 0.5). On this structure r²SCAN's gap is 3.66 eV, from the zone-boundary point k = (0.5, 0.5, 0.5) to the zone-boundary point k = (0, 1, 0.5), and its least direct gap is 3.71 eV. Here k is in the reciprocal axes of the conventional cell."]}, "run_times": {"this_calculation": ["r²SCAN single point, 16 runs (spin-polarised): from 4 s (12 atoms, 24 k-points) to 14 s (12 atoms, 288 k-points) on 4 vCPUs (AMD EPYC), summing to 2.1 min.", "r²SCAN single point, 2 runs (12 atoms, 288 k-points, spin-polarised): 6 to 10 s each on 16 vCPUs.", "r²SCAN relaxation (12 atoms, 60 k-points, spin-polarised, 7 steps): 13 s on 4 vCPUs (AMD EPYC).", "r²SCAN relaxation (12 atoms, 288 k-points, spin-polarised, 5 steps): 16 s on 16 vCPUs (Intel Xeon).", "HSEsol single point, 4 runs (12 atoms, 24 k-points, spin-polarised): 22 to 48 s each on 16 vCPUs, summing to 2.5 min.", "PBEsol+U single point, 2 runs (12 atoms, 3×3×3 k-mesh, spin-polarised): 5 s each on 4 vCPUs (AMD EPYC).", "HSEsol relaxation, 2 runs (12 atoms, 24 k-points, spin-polarised, 6 steps): 2.4 to 4.0 min each on 16 vCPUs (Intel Xeon).", "r²SCAN single point with band energies, 3 runs (12 atoms, 288 k-points, spin-polarised): from 18 s (bands at 134 k-points) to 22 s (bands at 23 k-points) on 16 vCPUs (Intel Xeon), summing to 60 s.", "HSEsol single point with band energies (12 atoms, 48 k-points, bands at 3 k-points, spin-polarised): 1.9 min on 16 vCPUs (Intel Xeon).", "Together these used 3.4 vCPU-hours."]}}